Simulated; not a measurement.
{"formula": "AgGaO2", "space_group": "I-42d", "property": "second-order optical susceptibility", "method": {"name": "r²SCAN perturbation theory to third order, for the electrons at low frequency with the ions held", "program": "The DFT code, with our own scripts for the figures over directions", "known_error": "The error of these figures isn't known, since our tests against measurement counted no such run."}, "notes": ["The response has local fields but no excitons, and keeps r²SCAN's own gap, which is about 0.5 eV on its k-mesh, though a mesh can miss the band edges.", "The remaining notes are on the crystal's structure and ground state.", "r²SCAN puts Cu's and Ag's filled d levels too high, so such a compound's gap is typically 0.8 to 1.5 eV too narrow, and can close."], "caution": "Some of these results are doubtful; see the notes after them.", "values": {"powder_d_pm_per_V": null, "largest_d_with_pump_and_harmonic_polarised_alike_pm_per_V": null}, "structure": {"cell": {"a": 5.113, "c": 8.275}, "sites": [["Ag", "4a", 0, 0, 0], ["Ga", "4b", 0, 0, 0.5], ["O", "8d", 0.3373, 0.25, 0.125]], "relaxed_in": "r²SCAN", "starting_structure": "a calculated one from the Open Quantum Materials Database"}, "ground_state": {"method": "r²SCAN", "program": "dft", "energy_above_hull_meV_per_atom": 88, "magnetic_order": "none"}, "notes_on_the_results": {"notes": ["This run failed a check, so its figures are only in these notes, as calculated, and aren't given as values. In r²SCAN the least direct gap is only 0.57 eV, under our limit of 0.7 eV, below which a response of third order depends strongly on the gap, and may not be converged.", "d = χ⁽²⁾/2 in pm/V, with x, y and z along a, b and c: d₁₄ = −103, and symmetry gives the rest.", "Kurtz and Perry's root mean square over orientations, as for a powder, is 87.2 pm/V. With the pump and its harmonic polarised alike, d reaches 119 pm/V, at θ = 55° from z and φ = 45° from x.", "The electrons' refractive index at low frequency is 2.238 for light polarised across c and 2.197 along it. Miller's ratio, the powder's d over the cube of the mean susceptibility of 3.95, is 1.416 pm/V. The run bounds its own numerical error at 0.30 pm/V in an entry of d.", "The remaining notes are on the crystal's structure and ground state.", "The crystal lies 88 meV per atom above another structure of this formula, one from the Materials Project in space group P6_3/mmc."]}, "run_times": {"this_property": ["r²SCAN DFPT Raman tensors and χ⁽²⁾ with their ground state (8 atoms, 5×5×5 k-mesh, 12×12×12 k-mesh for the density and further k-points of its own for the field's response): 3.4 min on 16 vCPUs (Intel Xeon)."]}}